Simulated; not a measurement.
{"material": "CoAl(110) on BaF₂(110) (fluorite structure)", "family": "metal films on oxides and halides", "design": {"metal": "CoAl(110)", "substrate": "BaF2(110)"}, "interface": "CoAl(110) on BaF₂(110) (fluorite structure)", "metal_structure": "caesium chloride", "model": "A clean film on a clean face, at 0 K. It is strained to a common cell with at least six of its atoms to a layer, and never to a smaller one or a multiple of that, even where the two lattices match, so it usually meets the face at many different sites. The work of adhesion is the work to part them, or twice the metal's surface energy if that is less. The contact angle follows from it by the Young–Dupré equation.", "method": "r²SCAN+rVV10 with PAW at 450 eV, in the DFT code. The learned potential PET-MAD searched for the face's reconstruction and the film's placing, and DFT relaxed the lowest that it found, with the ceramic's lower half held and the film's outer layers rigid. There is no dipole correction. Each material's crystal and surface energy, and an insulator's band edges, were calculated once beforehand, and aren't among this design's timed runs.", "check_against_measurements": {"summary": "The work of adhesion was compared with published wetting, mostly read at second hand (Harding 1970, Ogino 1973, Li 1992, Gladkikh 2015, and others). Nearly all is of liquid drops, whose works were divided by 0.78, the median ratio of the liquids' measured tensions to the calculated surface energies. On 46 pairs, changes were 0.73 J/m² off, against 0.84 for predicting none, but changes of substrate alone were no better than predicting none, and Fe, Co and Ni on silica came out about 1 J/m² too low. So the least change is supported only for a change of metal. A single contact angle, fitted to all pairs, does better, at 0.60. Pairs that reacted in the laboratory were left out, though some are allowed here, such as Ti on MgO. The angle was not scored, and the height and the barrier are unchecked. Three pairs that were found later, on Y₂O₃ and BaTiO₃, were missed by 0.4 to 0.6 J/m², and leave those figures nearly as they are. Only 16 of the listed crystals were compared, so the rest are unchecked, as are films of Sb, Bi and compounds.", "properties": {"work of adhesion": {"bar": "missed, with an error in a change of 0.73 J/m² where at most 0.45 was allowed, and 73% of signs right where 80% were needed", "least_change_taken_as_resolved": "0.8 J/m²"}}, "failed": {"a work of adhesion's change between two substrates": "an error in a change of 0.68 J/m², against a bar of 0.45 and 0.60 for predicting no change"}}, "known_limit": "The work to part is the strained film's, while the metal's surface energy is the unstrained one. The contact angle, the cap on the work of adhesion and any interface energy therefore mix the two, and may be biased where the strain changes the film's area by over 5%, as it does in this cell. The size of that bias wasn't calculated.", "warnings": ["The film is perfectly ordered, and none of its elements is let gather at a face. Its contact angle is only formal."], "work_of_adhesion_J_per_m2": 0.4, "work_to_part_J_per_m2": 0.4, "work_to_part_before_sides_relax_J_per_m2": 1.02, "work_to_part_by_PET_MAD_J_per_m2": 0.27, "given_back_as_sides_relax_J_per_m2": {"film": 0.15, "ceramic": 0.47}, "contact_angle_degrees": 148, "metal_surface_energy_J_per_m2": 2.67, "ceramic_surface_energy_mean_of_both_faces_J_per_m2": 0.6, "first_layer_above_highest_ceramic_atom_angstrom": 2.2, "first_layer_to_nearest_ceramic_atom": {"Al–F": {"least_angstrom": 1.84, "mean_angstrom": 2.94, "film_atoms": 9, "film_atoms_near_the_least": 3, "near_means_within_angstrom": 0.35}, "Al–Ba": {"least_angstrom": 3.29, "mean_angstrom": 3.68, "film_atoms": 9, "film_atoms_near_the_least": 4, "near_means_within_angstrom": 0.35}, "Co–F": {"least_angstrom": 2.13, "mean_angstrom": 3.26, "film_atoms": 9, "film_atoms_near_the_least": 1, "near_means_within_angstrom": 0.35}, "Co–Ba": {"least_angstrom": 3.19, "mean_angstrom": 3.8, "film_atoms": 9, "film_atoms_near_the_least": 2, "near_means_within_angstrom": 0.35}}, "in_the_top_angstrom_of_a_cell_of_the_bare_face": "2 F and 1 Ba", "area_angstrom2": 107.4, "film_principal_strains": [0.0308, 0.0308], "angle_as_laid_between_film_shortest_in_plane_bond_and_face_shortest_repeat_degrees": 15.8, "k_mesh": [3, 2, 1], "electron_barrier_with_HSE06_edges_eV": 2.88, "ceramic_HSE06_gap_on_its_mesh_eV": 8.87, "barrier_range_over_the_middle_atoms_eV": 0.75, "barrier_definition": "The bulk's HSE06 conduction edge, lined up on the electrostatic potential at the slab's middle atoms, less the slab's r²SCAN+rVV10 Fermi level. The range is the span of those atoms' line-ups. That span is between single sites of a thin, relaxed slab, and isn't the mean's error. In 173 test designs the innermost atoms alone moved the mean by at most about 0.25 eV.", "bulk_HSE06_and_r2SCAN_edges_seconds_on_16_CPUs": 5, "crystals": ["CoAl is indexed in Pm-3m, with a = 2.818 Å, as DFT relaxed it. It started from the Materials Project's entry mp-284, which PET-MAD relaxed first."], "structure_relaxed_by_PET_MAD": {"cell_angstrom": [[8.714, 0.0, 0.0], [0.0, 12.323, 0.0], [0.0, 0.0, 26.495]], "elements": ["F", "F", "F", "F", "Ba", "Ba", "Ba", "Ba", "F", "F", "F", "F", "F", "F", "F", "F", "Ba", "Ba", "Ba", "Ba", "F", "F", "F", "F", "F", "F", "F", "F", "Ba", "Ba", "Ba", "Ba", "F", "F", "F", "F", "F", "F", "F", "F", "Ba", "Ba", "Ba", "Ba", "F", "F", "F", "F", "Al", "Al", "Al", "Al", "Al", "Al", "Al", "Al", "Al", "Co", "Co", "Co", "Co", "Co", "Co", "Co", "Co", "Co", "Al", "Al", "Al", "Al", "Al", "Al", "Al", "Al", "Al", "Co", "Co", "Co", "Co", "Co", "Co", "Co", "Co", "Co", "Al", "Al", "Al", "Al", "Al", "Al", "Al", "Al", "Al", "Co", "Co", "Co", "Co", "Co", "Co", "Co", "Co", "Co", "Al", "Al", "Al", "Al", "Al", "Al", "Al", "Al", "Al", "Co", "Co", "Co", "Co", "Co", "Co", "Co", "Co", "Co"], "positions_angstrom": [[2.179, 1.425, 5.513], [2.179, 7.587, 5.513], [6.536, 1.425, 5.513], [6.536, 7.587, 5.513], [8.713, 0.0, 5.547], [8.713, 6.162, 5.547], [4.356, 0.0, 5.547], [4.356, 6.162, 5.547], [2.181, 4.732, 5.5], [2.181, 10.894, 5.5], [6.537, 4.732, 5.5], [6.537, 10.894, 5.5], [0.0, 4.621, 7.596], [0.0, 10.783, 7.596], [4.357, 4.621, 7.596], [4.357, 10.783, 7.596], [2.178, 3.081, 7.596], [2.178, 9.242, 7.596], [6.535, 3.081, 7.596], [6.535, 9.242, 7.596], [0.0, 1.54, 7.596], [0.0, 7.702, 7.596], [4.357, 1.54, 7.596], [4.357, 7.702, 7.596], [2.04, 1.49, 9.842], [2.261, 7.68, 9.881], [6.654, 1.484, 9.806], [6.402, 7.744, 9.862], [-0.012, -0.104, 9.776], [-0.014, 6.173, 9.801], [4.329, 0.077, 9.779], [4.376, 6.156, 9.752], [2.327, 4.607, 9.858], [2.265, 10.747, 9.898], [6.456, 4.629, 9.81], [6.394, 10.79, 9.872], [8.783, 4.407, 11.607], [8.633, 10.708, 11.83], [5.307, 5.134, 12.907], [3.871, 10.793, 12.944], [2.132, 3.022, 11.946], [1.946, 9.163, 12.04], [6.68, 3.066, 11.915], [6.525, 9.278, 12.022], [0.042, 1.734, 12.88], [-0.162, 7.779, 11.796], [4.392, 2.036, 11.453], [4.352, 7.957, 12.905], [6.415, 2.508, 15.162], [2.58, 1.116, 15.078], [7.391, 12.052, 15.042], [5.442, 5.225, 14.721], [1.587, 3.91, 15.146], [4.463, 7.968, 14.767], [0.616, 6.63, 15.042], [3.59, 10.748, 14.77], [8.389, 9.341, 15.101], [7.874, 4.559, 15.168], [3.982, 3.146, 15.177], [8.873, 1.82, 14.973], [6.92, 7.302, 15.186], [2.996, 5.919, 15.178], [6.014, 10.009, 15.202], [2.051, 8.688, 15.206], [5.016, 0.499, 15.177], [1.135, 11.387, 15.164], [8.366, 3.174, 17.024], [4.487, 1.815, 17.065], [0.618, 0.454, 17.009], [7.388, 5.921, 17.04], [3.537, 4.561, 17.038], [6.42, 8.647, 17.058], [2.572, 7.299, 17.044], [5.45, 11.397, 17.035], [1.598, 10.046, 17.056], [5.939, 3.895, 17.055], [2.045, 2.488, 17.074], [6.938, 1.119, 17.073], [4.975, 6.596, 16.976], [1.095, 5.249, 17.095], [4.014, 9.352, 16.98], [8.853, 7.969, 17.091], [3.049, 12.07, 17.043], [7.89, 10.724, 17.086], [6.429, 2.499, 19.003], [2.556, 1.13, 19.003], [7.397, 12.084, 19.003], [5.461, 5.238, 19.003], [1.588, 3.868, 19.003], [4.493, 7.976, 19.003], [0.62, 6.607, 19.003], [3.525, 10.714, 19.003], [8.366, 9.345, 19.003], [7.882, 4.553, 19.003], [4.009, 3.184, 19.003], [8.85, 1.815, 19.003], [6.913, 7.292, 19.003], [3.041, 5.922, 19.003], [5.945, 10.03, 19.003], [2.072, 8.661, 19.003], [4.977, 0.445, 19.003], [1.104, 11.399, 19.003], [8.366, 3.184, 20.995], [4.493, 1.815, 20.995], [0.62, 0.445, 20.995], [7.397, 5.922, 20.995], [3.525, 4.553, 20.995], [6.429, 8.661, 20.995], [2.556, 7.292, 20.995], [5.461, 11.399, 20.995], [1.588, 10.03, 20.995], [5.945, 3.868, 20.995], [2.072, 2.499, 20.995], [6.913, 1.13, 20.995], [4.977, 6.607, 20.995], [1.104, 5.238, 20.995], [4.009, 9.345, 20.995], [8.85, 7.976, 20.995], [3.041, 12.084, 20.995], [7.882, 10.714, 20.995]]}, "structure_relaxed_by_DFT": {"cell_angstrom": [[8.714, 0.0, 0.0], [0.0, 12.323, 0.0], [0.0, 0.0, 26.495]], "elements": ["F", "F", "F", "F", "Ba", "Ba", "Ba", "Ba", "F", "F", "F", "F", "F", "F", "F", "F", "Ba", "Ba", "Ba", "Ba", "F", "F", "F", "F", "F", "F", "F", "F", "Ba", "Ba", "Ba", "Ba", "F", "F", "F", "F", "F", "F", "F", "F", "Ba", "Ba", "Ba", "Ba", "F", "F", "F", "F", "Al", "Al", "Al", "Al", "Al", "Al", "Al", "Al", "Al", "Co", "Co", "Co", "Co", "Co", "Co", "Co", "Co", "Co", "Al", "Al", "Al", "Al", "Al", "Al", "Al", "Al", "Al", "Co", "Co", "Co", "Co", "Co", "Co", "Co", "Co", "Co", "Al", "Al", "Al", "Al", "Al", "Al", "Al", "Al", "Al", "Co", "Co", "Co", "Co", "Co", "Co", "Co", "Co", "Co", "Al", "Al", "Al", "Al", "Al", "Al", "Al", "Al", "Al", "Co", "Co", "Co", "Co", "Co", "Co", "Co", "Co", "Co"], "positions_angstrom": [[2.179, 1.425, 5.513], [2.179, 7.587, 5.513], [6.536, 1.425, 5.513], [6.536, 7.587, 5.513], [8.713, 0.0, 5.547], [8.713, 6.162, 5.547], [4.356, 0.0, 5.547], [4.356, 6.162, 5.547], [2.181, 4.732, 5.5], [2.181, 10.894, 5.5], [6.537, 4.732, 5.5], [6.537, 10.894, 5.5], [0.0, 4.621, 7.596], [0.0, 10.783, 7.596], [4.357, 4.621, 7.596], [4.357, 10.783, 7.596], [2.178, 3.081, 7.596], [2.178, 9.242, 7.596], [6.535, 3.081, 7.596], [6.535, 9.242, 7.596], [0.0, 1.54, 7.596], [0.0, 7.702, 7.596], [4.357, 1.54, 7.596], [4.357, 7.702, 7.596], [2.017, 1.487, 9.827], [2.287, 7.671, 9.839], [6.698, 1.459, 9.787], [6.396, 7.744, 9.822], [0.004, -0.1, 9.782], [-0.004, 6.18, 9.776], [4.331, 0.112, 9.791], [4.396, 6.122, 9.808], [2.284, 4.654, 9.802], [2.286, 10.758, 9.853], [6.507, 4.65, 9.757], [6.375, 10.806, 9.848], [8.794, 4.411, 11.55], [8.65, 10.687, 11.764], [5.29, 5.14, 12.78], [3.848, 10.832, 12.794], [2.154, 3.076, 11.913], [1.962, 9.153, 11.98], [6.72, 3.072, 11.873], [6.525, 9.29, 11.971], [0.105, 1.714, 12.772], [-0.16, 7.817, 11.699], [4.404, 2.425, 10.997], [4.355, 7.943, 12.756], [6.393, 2.52, 15.096], [2.585, 1.111, 15.008], [7.382, 12.049, 14.987], [5.406, 5.24, 14.611], [1.57, 3.92, 15.096], [4.446, 7.972, 14.658], [0.607, 6.649, 14.975], [3.62, 10.757, 14.654], [8.38, 9.329, 15.058], [7.841, 4.59, 15.099], [3.97, 3.153, 15.111], [8.857, 1.819, 14.898], [6.89, 7.298, 15.114], [2.991, 5.933, 15.106], [5.996, 10.0, 15.134], [2.064, 8.704, 15.132], [5.006, 0.502, 15.105], [1.144, 11.362, 15.093], [8.358, 3.18, 16.949], [4.484, 1.82, 17.0], [0.618, 0.458, 16.931], [7.379, 5.932, 16.978], [3.528, 4.57, 16.97], [6.417, 8.651, 16.996], [2.564, 7.304, 16.979], [5.45, 11.402, 16.966], [1.597, 10.046, 16.996], [5.93, 3.906, 16.991], [2.044, 2.492, 17.005], [6.935, 1.13, 17.003], [4.963, 6.61, 16.917], [1.083, 5.258, 17.03], [4.012, 9.355, 16.924], [8.847, 7.974, 17.037], [3.048, 12.071, 16.974], [7.89, 10.73, 17.024], [6.425, 2.506, 18.936], [2.552, 1.137, 18.936], [7.393, 12.09, 18.936], [5.457, 5.244, 18.936], [1.584, 3.875, 18.936], [4.488, 7.983, 18.936], [0.616, 6.614, 18.936], [3.52, 10.721, 18.936], [8.361, 9.352, 18.936], [7.877, 4.56, 18.936], [4.004, 3.191, 18.936], [8.845, 1.821, 18.936], [6.909, 7.298, 18.936], [3.036, 5.929, 18.936], [5.941, 10.037, 18.936], [2.068, 8.668, 18.936], [4.973, 0.452, 18.936], [1.1, 11.406, 18.936], [8.361, 3.191, 20.928], [4.489, 1.821, 20.928], [0.616, 0.452, 20.928], [7.393, 5.929, 20.928], [3.52, 4.56, 20.928], [6.425, 8.668, 20.928], [2.552, 7.298, 20.928], [5.457, 11.406, 20.928], [1.584, 10.037, 20.928], [5.941, 3.875, 20.928], [2.068, 2.506, 20.928], [6.909, 1.137, 20.928], [4.973, 6.614, 20.928], [1.1, 5.244, 20.928], [4.004, 9.352, 20.928], [8.845, 7.983, 20.928], [3.036, 12.09, 20.928], [7.877, 10.721, 20.928]]}, "notes_on_the_results": {"warnings": ["The ceramic's top, from which the height is taken, is at its highest F, and 0.89 Å above the bare face's. Of the atoms in its outer 1 Å, 4 of 8 F have risen by 0.85 to 0.89 Å, 2 of 4 Ba have risen by 0.13 to 0.14 Å and 4 of 8 F have sunk by 0.14 to 0.91 Å. The rest have kept their heights within 0.1 Å."]}, "run_times": ["search of a film's placings with PET-MAD (120 atoms): 103 s on 16 vCPUs (AMD EPYC).", "r²SCAN+rVV10 relaxation of a slab, 5 runs (48 to 120 atoms): 43 to 509 s each on 16 vCPUs (AMD EPYC, Intel Xeon).", "r²SCAN+rVV10 levels of a slab (120 atoms): 51 s on 16 vCPUs (AMD EPYC)."]}